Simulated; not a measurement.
{"formula": "TiSbO3Cl", "space_group": "C2/m", "property": "effective masses", "method": {"name": "r²SCAN+rVV10 without spin–orbit coupling or phonons, as the bare bands' conductivity masses, averaged over each edge's carriers at 300 K", "program": "The DFT code and BoltzTraP2 26.3.1", "known_error": "In our tests against HSE06 with spin–orbit coupling, r²SCAN's mean masses were 8% off for the electrons of 12 semiconductors and 13% off for the holes of nine, which were mostly too light."}, "notes": ["The layers lie in the ab plane.", "A carrier's mass is the harmonic mean over directions.", "The distance to the next band is the least at one k-point, among the states within 0.1 eV of the edge.", "Spin–orbit coupling on its heavy atoms can change the masses markedly.", "Values are capped at 50 mₑ. A heavier mass is only rough, and the interpolation's noise can make it far too light.", "Coordinates of k are in the reciprocal axes of the conventional cell.", "The remaining notes are on the crystal's structure and ground state.", "The gap in r²SCAN+rVV10 is typically 20 to 30% too narrow, by our tests."], "values": {"electron_mass_mₑ": 2.1, "electron_masses_by_direction_mₑ": {"along b": 0.8, "at 4° from a": 6.1, "at 4° from the normal to the ab plane": "over 50"}, "electron_mass_within_layers_mₑ": 1.4, "electron_density_of_states_mass_mₑ": 3.5, "effective_density_of_conduction_states_at_300_K_per_cm3": 1.7e+20, "conduction_bottom_at": "Γ", "distance_to_the_next_conduction_band_eV": 0.22, "hole_mass_mₑ": 2.1, "hole_masses_by_direction_mₑ": {"at 7° from a": 1.2, "along b": 2.2, "at 7° from the normal to the ab plane": 9.0}, "hole_mass_within_layers_mₑ": 1.5, "hole_density_of_states_mass_mₑ": 4.5, "effective_density_of_valence_states_at_300_K_per_cm3": 2.4e+20, "valence_top_at": "near k = (0.97, 0.35, −0.49)", "distance_to_the_next_valence_band_eV": 0.0}, "structure": {"cell": {"a": 9.572, "b": 3.788, "c": 10.782, "beta": 108.34}, "sites": [["Ti", "4i", 0.1231, 0, 0.4345], ["Sb", "4i", 0.2585, 0, 0.7849], ["O", "4i", 0.0844, 0, 0.6176], ["O", "4i", 0.1787, 0, 0.2835], ["O", "4i", 0.3366, 0, 0.5556], ["Cl", "4i", 0.4053, 0, 0.1238]], "relaxed_in": "r²SCAN+rVV10", "starting_structure": "a calculated one, made by putting other elements into a structure from the Materials Project or the Crystallography Open Database and relaxing it with the learned potential PET-OMat"}, "ground_state": {"method": "r²SCAN+rVV10", "program": "dft", "energy_above_hull_meV_per_atom": 29, "magnetic_order": "none"}, "notes_on_the_results": {"notes": ["Electrons, whose edge lies at Γ: 0.80 mₑ along b, 6.10 at 4° from a and 51 at 4° from the normal to the ab plane, with a harmonic mean of 2.10. Within the layers the mass runs from 0.80 mₑ along b to 6.12 along a, with a harmonic mean of 1.42. Their density-of-states mass, with all bands and valleys, is 3.55 mₑ. At the edge's own wavevector, the next band lies 0.48 eV higher. Among the states within 0.1 eV of the edge, that vertical distance falls to about 0.22 eV."]}, "run_times": {"this_property": ["r²SCAN+rVV10 single point with band energies, 5 runs (12 atoms, 48 k-points): from 5 s to 15 s (both of those: bands at 320 k-points) on 16 vCPUs, summing to 49 s.", "r²SCAN+rVV10 single point with band energies (12 atoms, 48 k-points, bands at 1 k-point): 11 s on 4 vCPUs (Intel Xeon).", "BoltzTraP2, band interpolation and Boltzmann transport (12 atoms, 5 bands, 596 irreducible k-points): 5 s on 4 vCPUs (Intel Xeon).", "Together these used 14 vCPU-minutes."]}}